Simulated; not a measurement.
{"formula": "Ag3MoO3F3", "space_group": "R3", "property": "spin–orbit splittings at the band edges", "method": {"name": "r²SCAN with spin–orbit coupling", "program": "dft", "known_error": "In our tests on 11 semiconductors with no atom heavier than tellurium, r²SCAN's split-off energies were typically 5% under the measured ones (in Carrier and Wei, arXiv:cond-mat/0403409), while its gaps are usually too narrow, and its spin splittings have had only one test against measurement (Sakano et al., arXiv:1205.3005)."}, "notes": ["The bands, and so the gap, were made self-consistent with spin–orbit coupling, with no atom moved.", "Coordinates of k are in the reciprocal axes of the conventional cell.", "The remaining notes are on the crystal's structure and ground state.", "r²SCAN puts Cu's and Ag's filled d levels too high, so such a compound's gap is typically 0.8 to 1.5 eV too narrow, and can close."], "structure": {"cell": {"a": 5.918, "c": 13.725}, "sites": [["Ag", "3a", 0, 0, 0], ["Ag", "3a", 0, 0, 0.2258], ["Ag", "3a", 0, 0, 0.4858], ["Mo", "3a", 0, 0, 0.7522], ["O", "9b", 0.0285, 0.2842, 0.8062], ["F", "9b", 0.0928, 0.6929, 0.313]], "relaxed_in": "r²SCAN", "starting_structure": "a calculated one from the Open Quantum Materials Database"}, "values": {"r²SCAN_gap_without_the_coupling_eV": 2.13, "r²SCAN_gap_with_the_coupling_eV": 2.05, "valence_top_at": "near k = (0.62, −0.33, 0.58)", "conduction_bottom_at": "near k = (0, 0, 0.52)", "valence_spin_splitting_meV": 82, "conduction_spin_splitting_meV": 0}, "ground_state": {"method": "r²SCAN", "program": "dft", "energy_above_hull_meV_per_atom": 0, "magnetic_order": "none"}, "notes_on_the_results": {"notes": ["Without the coupling, neither edge is a threefold level that lies clear of the other bands, so no split-off energy is given.", "Spins at the valence edge: the band's two branches lie 82 meV apart, with their spins roughly along [0 0 1]. The edge is a valley away from the k-points at which time reversal makes them meet, so it has no linear coefficient. Of such points the band comes nearest to the edge at the zone-boundary point k = (0, 0.5, 1), 110 meV lower, near which its branches part by 2αk, with α of 0.16 eV Å roughly along [3 0 1], 0.10 roughly along [1 3 0], and next to nothing at right angles to both.", "Spins at the conduction edge: the band's two branches lie within 1 meV of each other. The edge is a valley away from the k-points at which time reversal makes them meet, so it has no linear coefficient."]}, "run_times": {"this_property": ["r²SCAN+SOC single point with band energies (10 atoms, 4×4×4 k-mesh, with a search for the band edges over many further k-points): 15 s on 16 vCPUs (AMD EPYC)."]}}